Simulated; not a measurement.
{"formula": "C16H18", "space_group": "C2/c", "property": "Bader charges", "method": {"name": "r²SCAN+rVV10, with Bader's analysis of the density", "program": "our DFT code", "known_error": "In our tests on over 100 crystals, our DFT code's and VASP's mean charges of an element differed by 0.01 e in the median, and by about 0.3 e at most, in perchlorates, where our DFT code's match a calculation with all the electrons."}, "notes": ["Sites are numbered by element in the order of the structure's list, and are given only where an element's atoms differ by 0.05 e or more.", "A Bader charge is not an oxidation state: in a salt it's usually smaller, and in an alloy it also counts how the atoms share the space.", "Our own script averages the atoms' charges, and gives any maximum of the density on a bond between two like atoms of a non-metal or metalloid to those atoms.", "The remaining notes are on the crystal's structure and ground state.", "In a crystal of molecules, the gap in r²SCAN+rVV10 was typically 35 to 45% narrower than by G₀W₀ in our tests."], "values": {"mean_charges_e": {"C": -0.01, "H": 0.01}, "charges_of_unlike_sites_e": {"C1": -0.04, "C2": 0.03, "C3": 0.03, "C4": 0.0, "C5": -0.06, "C6": -0.06, "C7": 0.0, "C8": -0.01, "H1": 0.05, "H2": 0.02, "H3": 0.02, "H4": 0.0, "H5": 0.0, "H6": 0.0, "H7": 0.0, "H8": -0.01, "H9": 0.03}, "mean_basin_volumes_Å3": {"C": 9.1, "H": 6.8}}, "structure": {"cell": {"a": 10.279, "b": 5.471, "c": 19.202, "beta": 91.58}, "sites": [["C", "8f", 0.111, 0.249, 0.4998], ["C", "8f", 0.1351, 0.0181, 0.8859], ["C", "8f", 0.1447, 0.4837, 0.1138], ["C", "8f", 0.1663, 0.1435, 0.3217], ["C", "8f", 0.1796, 0.1233, 0.4497], ["C", "8f", 0.1838, 0.3757, 0.5501], ["C", "8f", 0.1826, 0.3554, 0.6781], ["C", "8f", 0.2455, 0.2089, 0.8819], ["H", "8f", 0.0054, 0.2483, 0.4997], ["H", "8f", 0.0356, 0.0861, 0.8862], ["H", "8f", 0.0448, 0.4174, 0.1132], ["H", "8f", 0.1253, 0.0609, 0.2741], ["H", "8f", 0.1253, 0.3266, 0.3262], ["H", "8f", 0.1421, 0.1717, 0.6735], ["H", "8f", 0.1457, 0.4381, 0.7254], ["H", "8f", 0.2435, 0.3087, 0.8326], ["H", "8f", 0.2478, 0.337, 0.9256]], "relaxed_in": "r²SCAN+rVV10", "starting_structure": "a measured one from the Crystallography Open Database"}, "ground_state": {"method": "r²SCAN+rVV10", "program": "our DFT code", "energy_above_hull_meV_per_atom": 120, "magnetic_order": "none"}, "notes_on_the_results": {"notes": ["The remaining notes are on the crystal's structure and ground state.", "Its volume ends 5% smaller than in the measured structure from which it began. The calculation leaves out thermal and zero-point expansion."]}, "run_times": {"this_property": ["Our DFT code, r²SCAN+rVV10 single point with Bader charges (68 atoms, 80 k-points): 40 s on 16 vCPUs (Intel Xeon)."]}}